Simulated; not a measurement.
{"material": "amorphous Fe₆₉Si₁₅B₁₁W₅", "nominal_atomic_percent": {"B": 11.0, "Fe": 69.0, "Si": 15.0, "W": 5.0}, "how_its_cells_were_made": "The learned potential PET-OMat-S 1.0 cooled 4 melts of about 100 atoms (starting temperature 2500 to 2700 K) at 69 to 74 K/ps, with its pressure corrected to DFT's, to 45% of their starting temperature, and then to 300 K in a few ps. VASP, in r²SCAN at one k-point, with collinear spin from a ferromagnetic start, then relaxed each glass's atoms and volume at 0 K. So fast a quench leaves more disorder than a real glass has, and the composition may really crystallise or unmix.", "cell": "Number 2 of 4. One cell's values scatter about the glass's.", "atoms_in_the_cell": {"B": 12, "Fe": 70, "Si": 15, "W": 5}, "structure": {"method": "A learned potential's quench, relaxed in r²SCAN by VASP.", "cubic_cell_side_angstrom": 10.493, "positions_angstrom": {"B": [[3.53, 1.21, 8.77], [4.84, 8.24, 3.46], [1.63, 4.87, 10.35], [0.65, 0.4, 4.54], [4.51, 1.55, 5.49], [1.93, 7.09, 8.18], [5.66, 0.75, 2.93], [2.93, 9.96, 8.94], [6.59, 6.85, 6.07], [8.81, 2.69, 8.99], [9.49, 10.11, 2.23], [4.29, 6.66, 3.97]], "Fe": [[4.37, 4.12, 7.99], [8.69, 9.56, 7.35], [2.89, 3.19, 9.86], [5.48, 6.23, 7.84], [1.68, 8.44, 9.84], [8.63, 8.4, 3.2], [10.26, 4.51, 3.72], [10.48, 7.06, 7.7], [4.24, 10.28, 4.48], [5.34, 4.59, 10.37], [5.1, 5.48, 5.47], [7.46, 4.76, 3.94], [9.78, 0.68, 8.84], [0.58, 9.36, 3.23], [8.2, 7.32, 0.22], [8.21, 7.07, 7.39], [6.39, 2.84, 2.68], [3.71, 8.21, 8.07], [9.26, 4.68, 8.1], [1.96, 3.24, 3.43], [10.2, 8.62, 5.53], [5.01, 10.3, 8.85], [8.32, 2.56, 4.25], [3.26, 0.54, 0.37], [0.0, 6.19, 10.02], [0.33, 3.35, 9.63], [8.54, 9.93, 0.43], [6.35, 8.46, 7.97], [5.09, 2.16, 9.65], [6.43, 6.89, 3.83], [10.25, 8.14, 1.3], [7.12, 2.63, 0.36], [1.52, 1.03, 9.07], [6.38, 8.18, 1.77], [5.93, 3.29, 5.36], [4.15, 8.75, 10.48], [7.24, 4.93, 6.64], [6.22, 10.32, 6.51], [6.47, 1.19, 4.71], [1.49, 4.92, 8.05], [0.59, 10.36, 0.65], [2.45, 5.6, 3.85], [7.57, 8.53, 5.54], [0.35, 4.14, 1.41], [2.72, 8.08, 3.66], [2.33, 1.52, 5.4], [1.26, 9.23, 7.65], [2.96, 4.5, 1.51], [0.21, 2.79, 7.4], [3.52, 0.07, 6.94], [1.51, 6.4, 1.54], [5.7, 6.97, 10.15], [1.61, 7.09, 5.88], [4.19, 6.86, 1.83], [8.7, 4.49, 10.48], [9.07, 6.04, 2.14], [7.79, 0.85, 2.36], [5.25, 1.91, 7.33], [6.87, 3.49, 8.48], [5.86, 0.52, 0.91], [4.16, 2.1, 3.52], [4.78, 4.64, 3.18], [6.44, 9.52, 3.77], [0.05, 2.32, 5.11], [3.58, 3.62, 5.57], [2.3, 0.5, 2.93], [9.44, 1.81, 0.4], [8.84, 6.48, 5.04], [4.33, 9.72, 2.19], [8.9, 0.08, 4.62]], "Si": [[2.56, 2.62, 7.54], [2.26, 8.81, 1.53], [2.11, 9.49, 5.37], [3.34, 6.01, 7.0], [9.23, 4.15, 5.8], [6.68, 5.65, 1.64], [6.56, 9.12, 10.17], [9.85, 8.72, 9.38], [8.63, 3.45, 2.11], [10.45, 0.51, 6.57], [1.55, 2.1, 1.01], [4.49, 2.72, 1.27], [7.33, 5.71, 9.1], [0.33, 6.99, 3.66], [1.31, 4.33, 5.67]], "W": [[10.35, 1.6, 2.8], [7.29, 0.82, 8.99], [8.18, 1.92, 6.79], [3.28, 6.1, 9.72], [4.71, 8.08, 5.73]]}}, "density": {"method": "The volume that VASP's r²SCAN gave after the learned potential's quench.", "known_error": "Against 31 measured amorphous metals it was 3% high on average, and its root-mean-square error in a change was 9%.", "g_per_cm3": 7.73}}